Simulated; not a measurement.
{"formula": "Rh2PtIn3", "space_group": "P-3m1", "property": "relaxed structure and formation energy", "method": {"name": "r²SCAN", "program": "our DFT code", "known_error": "On alloys and other crystals with few anions or none in our tests, it missed measured formation enthalpies by 0.05 eV per atom and volumes by 1.5% on average. Its competing phases and elements may have used any of our builds. Put on one zero, their energies agreed within 0.13 meV per atom in nine of ten, but about one magnetic run in fifty ended in another state."}, "notes": ["A learned potential took the relaxation's first steps, and DFT finished it. No distortion of lower symmetry was looked for, except any that an order of spins or orbitals brings, so the crystal may be unstable against one.", "The values with spin–orbit coupling rest on a further run, with no atom moved. All the others leave it out. In our tests on six compounds, our DFT code and VASP differed by 0.01 eV per atom on average in the coupling's effect on the formation energy.", "The hull is built from a list of measured and predicted phases of these elements, in the same method. Most of those were relaxed by a learned potential and then loosely by DFT, which in a few left the potential's cell as it was.", "In our tests the cohesive energies of 22 transition metals missed by 0.4 eV per atom on average, and a compound carries its elements' errors in proportion.", "The states at the Fermi level are averaged over about 0.1 eV.", "A label such as Rh1 counts that element's sites, in the structure's order.", "The formation energy is relative to fcc Rh, fcc Pt and tetragonal In.", "Our list of phases has no other structure of this formula, so none was compared."], "structure": {"cell": {"a": 4.565, "c": 11.218}, "sites": [["Rh", "1a", 0, 0, 0], ["Rh", "1b", 0, 0, 0.5], ["Rh", "2d", "1/3", "2/3", 0.1642], ["Pt", "2d", "1/3", "2/3", 0.6684], ["In", "2c", 0, 0, 0.2474], ["In", "2d", "1/3", "2/3", 0.4168], ["In", "2d", "1/3", "2/3", 0.919]], "relaxed_in": "r²SCAN", "before_relaxation": {"source": "a calculated one from the Alexandria database", "space_group": "P-3m1", "cell": {"a": 4.609, "c": 11.31}, "sites": [["Rh", "1a", 0, 0, 0], ["Rh", "1b", 0, 0, 0.5], ["Rh", "2d", "1/3", "2/3", 0.1647], ["Pt", "2d", "1/3", "2/3", 0.6679], ["In", "2c", 0, 0, 0.2476], ["In", "2d", "1/3", "2/3", 0.4166], ["In", "2d", "1/3", "2/3", 0.9189]]}}, "values": {"formation_energy_eV_per_atom": -0.481, "energy_above_hull_meV_per_atom": 71, "cohesive_energy_eV_per_atom": 4.44, "band_gap_eV": 0.0, "states_at_fermi_level_per_eV_per_atom": 0.5, "unenhanced_sommerfeld_coefficient_mJ_per_K2_per_mol_of_atoms": 1.17, "density_g_per_cm3": 12.23, "volume_Å3_per_atom": 16.87, "magnetic_order": "none", "formation_energy_with_spin_orbit_eV_per_atom": -0.467, "band_gap_with_spin_orbit_eV": 0.0, "states_at_fermi_level_with_spin_orbit_per_eV_per_atom": 0.52, "dimensions_of_bonding": 3, "is_polar": false, "nearest_neighbours_Å": {"Rh–In": 2.75, "Pt–In": 2.8}, "neighbours": {"Rh1": "8 In (2 at 2.78 and 6 at 2.79 Å) and 6 Rh at 3.21 Å", "Rh2": "8 In (6 at 2.80 and 2 at 2.83 Å) and 6 Pt at 3.24 Å", "Rh3": "8 In (1 at 2.75, 6 at 2.80 and 1 at 2.83 Å), 3 Rh at 3.21 Å and 3 Pt at 3.24 Å", "Pt": "8 In (6 at 2.80, 1 at 2.81 and 1 at 2.82 Å) and 6 Rh at 3.24 Å", "In1": "5 Rh (1 at 2.78, 3 at 2.80 and 1 at 2.83 Å), 3 Pt at 2.80 Å and 6 In (3 at 3.23 and 3 at 3.25 Å)", "In2": "4 Rh (3 at 2.80 and 1 at 2.83 Å), 4 Pt (3 at 2.80 and 1 at 2.82 Å) and 6 In (3 at 3.23 and 3 at 3.25 Å)", "In3": "7 Rh (1 at 2.75, 3 at 2.79 and 3 at 2.80 Å), 1 Pt at 2.81 Å and 6 In (3 at 3.20 and 3 at 3.23 Å)"}, "lowest_mixture_of_other_formulas": [{"formula": "RhIn", "space_group": "Pm-3m", "share_of_atoms": 0.667, "formation_energy_eV_per_atom": -0.515, "structure_is_from": "the Materials Project"}, {"formula": "PtIn", "space_group": "P6_3/mmc", "share_of_atoms": 0.333, "formation_energy_eV_per_atom": -0.626, "structure_is_from": "OQMD"}], "energy_above_that_mixture_meV_per_atom": 71}, "notes_on_the_results": {"notes": ["No lower state came from starting with parallel or opposed spins."]}, "run_times": {"relaxation_and_ground_state": ["The learned potential PET-MAD, first guess at the structure, which DFT may not use (12 atoms): 11 s on 4 vCPUs (AMD EPYC).", "Our DFT code, r²SCAN single point, 10 runs (12 atoms): from 12 s (256 k-points, light settings) to 39 s (243 k-points, spin-polarised, light settings) on 4 vCPUs (Intel Xeon), summing to 3.9 min.", "Our DFT code, r²SCAN single point, 2 runs (24 atoms, 128 k-points, spin-polarised, light settings): 41 to 61 s each on 16 vCPUs (Intel Xeon).", "Our DFT code, r²SCAN relaxation, 2 runs (12 atoms, 4 steps): 13 s (243 k-points) and 15 s (605 k-points) on 16 vCPUs (Intel Xeon).", "Our DFT code, r²SCAN single point with band energies (12 atoms, 243 k-points, bands at 139 k-points): 20 s on 16 vCPUs (Intel Xeon).", "Our DFT code, r²SCAN single point with density of states (12 atoms, 144 k-points, 1,152-point k-mesh for the density of states): 12 s on 16 vCPUs (Intel Xeon).", "Our DFT code, r²SCAN+SOC single point with density of states (12 atoms, 144 k-points, 1,152-point k-mesh for the density of states): 30 s on 16 vCPUs (Intel Xeon).", "Together these used 68 vCPU-minutes."]}}